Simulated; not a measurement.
{"formula": "BaCrS2", "space_group": "P4/nmm", "property": "plasma frequency and Fermi velocity", "method": {"name": "r²SCAN", "program": "The DFT code and BoltzTraP2 26.3.1", "known_error": "In our tests on 28 metals, its plasma frequencies missed the measured ones by 13% in the median and were mostly too high, most of all in the magnets Fe and FeSn, at 1.7 and 2.6 times the measured."}, "notes": ["BoltzTraP2 interpolated the bands from 4626 irreducible k-points. The sums over the Fermi surface are at 300 K, without spin–orbit coupling. The plasma frequency is Drude's, unscreened. All electrons are taken to have one mean free path λ, which isn't calculated. Correlations that make electrons heavier are left out.", "These are the figures of the magnetic order that is given, and can change much with that order.", "The remaining notes are on the crystal's structure and ground state.", "r²SCAN can give a metal moments that are too large, or that the real one lacks, and can choose the wrong order.", "r²SCAN puts the magnetic metals Cr, Fe and Co too low in energy beside many of their compounds, so this crystal's energy above the hull may be too high."], "caution": "Some of these results are doubtful; see the notes after them.", "structure": {"origin_choice": 2, "cell": {"a": 4.615, "c": 9.147}, "sites": [["Ba", "2c", 0.25, 0.25, 0.3114], ["Cr", "2c", 0.25, 0.25, 0.9158], ["S", "2a", 0.75, 0.25, 0], ["S", "2c", 0.25, 0.25, 0.6512]], "relaxed_in": "r²SCAN", "starting_structure": "a measured one from the Crystallography Open Database"}, "values": {"plasma_frequency_eV": 0.51, "rms_fermi_velocity_1e5_m_per_s": 2.07, "resistivity_times_mean_free_path_1e-16_ohm_m2": 413, "lowest_plasma_frequency_eV": 0.03, "highest_plasma_frequency_eV": 0.62, "resistivity_times_mean_free_path_along_best_axis_1e-16_ohm_m2": 276, "resistivity_times_mean_free_path_along_worst_axis_1e-16_ohm_m2": null}, "ground_state": {"method": "r²SCAN", "program": "dft", "energy_above_hull_meV_per_atom": 14, "magnetic_order": "antiferromagnetic", "kind_of_order_is_decided_in_this_method": false}, "notes_on_the_results": {"notes": ["The plasma frequency is 0.62 eV in the ab plane and 0.03 along c, with a root mean square of 0.51.", "The resistivity times λ is 276 × 10⁻¹⁶ Ω m² in the ab plane and 55000 along c, with a harmonic mean of 413. A product of over 999 isn't given as a value, since it is only rough, and the k-mesh's noise can make it far too low.", "A plasma frequency under 0.2 eV may be mostly the k-mesh's noise.", "In this method it has few carriers, whose number rests on a slight overlap of the bands, so these figures are only rough.", "The remaining notes are on the crystal's structure and ground state.", "The crystal's relaxation began in space group Pmmn with 8 atoms in the primitive cell, and ended within 0.03 Å of the higher symmetry of space group P4/nmm.", "The magnetic order is undecided, since the lowest states are too close to rank with confidence.", "The ground state's bands, in r²SCAN, touch or overlap only slightly, and that functional can close a real gap."]}, "run_times": {"this_property": ["r²SCAN single point with band energies, 21 runs (16 atoms, 224 k-points, spin-polarised): from 64 s (bands at 48 k-points) to 2.7 min (bands at 578 k-points) on 16 vCPUs (AMD EPYC), summing to 40 min.", "BoltzTraP2, band interpolation and Boltzmann transport, 5 runs (16 atoms, 8 bands): from 2 s (48 irreducible k-points) to 16 s (1,684 irreducible k-points) on 4 vCPUs (Intel Xeon), summing to 29 s.", "BoltzTraP2, band interpolation and Boltzmann transport (16 atoms, 8 bands, 4,626 irreducible k-points): 57 s on 32 vCPUs (AMD EPYC).", "Together these used 11 vCPU-hours."]}}